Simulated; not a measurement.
{"formula": "Sc3PtIn3Sn2", "space_group": "P-62m", "property": "Mössbauer parameters", "of": {"nucleus": "119Sn"}, "method": {"name": "r²SCAN", "program": "dft", "known_error": "In our tests its isomer shifts missed 27 measured ones by 0.12 mm/s on average, and its splittings were typically a quarter off, and too large for tin(II)."}, "notes": ["The parameters are for atoms at rest. Velocities are for the γ ray of 23.87 keV. The splitting has the sign of eQVzz, for the excited level's tabulated quadrupole moment Q of −132 mb (Stone, IAEA, INDC(NDS)-0833, 2021).", "The isomer shift is against CaSnO₃ or SnO₂, from the density at the nucleus by a straight line that is fitted to the measured shifts of 27 sites. How well it ranks similar crystals hasn't been tested.", "Spin–orbit coupling is left out, which can move the gradients at and beside Pt, In and Sn. In our tests it moved some heavy elements' by next to nothing, and Bi's in Bi₂Se₃ by over half."], "structure": {"cell": {"a": 7.407, "c": 4.204}, "sites": [["Sc", "3f", 0.3875, 0, 0], ["Pt", "1a", 0, 0, 0], ["In", "3g", 0.7573, 0, 0.5], ["Sn", "2d", "1/3", "2/3", 0.5]], "relaxed_in": "r²SCAN", "starting_structure": "a calculated one from the Alexandria database"}, "values": {"sites": {"Sn": {"isomer_shift_mm_per_s": 1.74, "quadrupole_splitting_mm_per_s": 1.03, "Vzz_1e21_V_per_m2": -12.4, "asymmetry": 0, "Vzz_axis": "along c"}}}, "ground_state": {"method": "r²SCAN", "program": "dft", "energy_above_hull_meV_per_atom": 83, "magnetic_order": "none"}, "notes_on_the_results": {"notes": ["By Löwdin's projections, Sn's valence shell holds 1.29 s and 3.19 p electrons, of which the p orbital along the axis of Vzz holds 1.22 electrons, and the two across it 0.99 each on average. These counts move charge from anions to cations, so they compare only between sites with like neighbours, and to about 0.03 electron. In our tests such counts followed large changes of a gradient, but not always those of about 10%. In a few test crystals an s electron was worth about +3.6 mm/s of shift, and a p electron −0.4."]}, "run_times": {"this_property": ["r²SCAN single point with electric field gradients (9 atoms, 2,420 k-points): 10 s on 16 vCPUs (AMD EPYC).", "r²SCAN single point with electric field gradients (9 atoms, 1,215 k-points): 47 s on 4 vCPUs (Intel Xeon).", "r²SCAN single point (9 atoms, 588 k-points): 59 s on 4 vCPUs (Intel Xeon).", "Together these used 9.7 vCPU-minutes."]}}